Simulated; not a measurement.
{"formula": "Cd4Se3S", "space_group": "Pmn2_1", "property": "point defect", "of": {"defect": "In on Cd's site", "site": ["Cd", "2a", 0, 0.83, 0.4846]}, "method": {"name": "HSE06 supercell at one k-point, with the atoms held where r²SCAN+rVV10 left them after a search in PBEsol, and corrected for its size", "program": "VASP 6.6.1, with our DFT code for the band gap and the permittivities, and pydefect 0.10.1 for the correction", "known_error": "Twenty donors' levels were 0.13 eV from measured ones on average, but the eight deeper than 0.1 eV were 0.3 off and the worst 1.2."}, "notes": ["Only the nearest neighbours are listed, so longer bonds may be left out.", "A shallow level's depth isn't the hybrid's own, since the model takes its mass and permittivity from the study in r²SCAN.", "The remaining notes are on the crystal's structure and ground state.", "The gap in r²SCAN+rVV10 is typically 20 to 30% too narrow, by our tests."], "caution": "Some of these results are doubtful; see the notes after them.", "structure": {"cell": {"a": 8.544, "b": 7.399, "c": 6.966}, "sites": [["Cd", "2a", 0, 0.1551, 0], ["Cd", "2a", 0, 0.83, 0.4846], ["Cd", "4b", 0.2437, 0.6707, 0.0009], ["Se", "2a", 0, 0.1633, 0.6203], ["Se", "4b", 0.2491, 0.3324, 0.1211], ["S", "2a", 0, 0.8316, 0.1202]], "relaxed_in": "r²SCAN+rVV10", "starting_structure": "a calculated one from the Alexandria database"}, "values": {"host_band_gap_eV": 1.72, "stable_charges": [1, 0], "transition_levels": [{"charges": "+1/0", "above_valence_band_eV": 1.7, "below_conduction_band_eV": 0.02, "kind": "shallow donor"}]}, "ground_state": {"method": "r²SCAN+rVV10", "program": "our DFT code", "energy_above_hull_meV_per_atom": 2, "magnetic_order": "none"}, "notes_on_the_results": {"notes": ["Charges from +1 to −1 were calculated, in a supercell of 48 atoms whose images lie 10.2 Å apart. There, at one mean-value k-point, away from Γ, VASP relaxed eleven defect structures with PBEsol, and then, with r²SCAN+rVV10, the best at each charge that the defect held. A relaxation stops, often at its first step in the second functional, once it is predicted to gain under 4 meV more in the first or 8 meV in the second, and that gain is counted. One that runs out of steps may have up to 50 meV left. The size correction (after Kumagai and Oba) uses a static permittivity of 9.2 to 9.8 by axis. Of three sites it is on the one that is lowest at a charge of +1, by 0.01 and 0.02 eV in PBEsol. Its other charges were started only there, and on another site its levels may differ.", "VASP then ran HSE06 on two of the defect's structures and on the perfect cell, with the atoms held. Those are the states that were stable in r²SCAN or might become so, and the hybrid hasn't tested any other charge. The valence-band top is the perfect cell's highest level, moved by r²SCAN's step from its k-point to the true top, and the gap of 1.7 eV is HSE06's by our DFT code.", "As the Fermi level rises through the gap, the defect's charge goes from +1 to 0. (+1/0) is shallow: no deeper state of its electron was found, and a hydrogen-like model with a calculated band mass of 0.12 free-electron masses binds it by roughly 0.019 eV. No negative state was found to be stable in the gap.", "Counting from the valence-band top, the study from r²SCAN+rVV10's energies, in the same gap, has (+1/0) shallow, about 0.019 eV from the conduction-band bottom by a hydrogen-like model.", "At a charge of +1, it has 1 S at 2.48 Å and 3 Se at 2.58 Å, where Cd had 1 S at 2.54 Å and 3 Se at 2.64 Å."]}, "run_times": {"this_property": ["Our DFT code, r²SCAN single point, 2 runs (16 atoms): 14 s (24 k-points) and 53 s (96 k-points) on 4 vCPUs (AMD EPYC).", "Our DFT code, r²SCAN single point with band energies (16 atoms, 24 k-points, bands at 54 k-points): 22 s on 16 vCPUs (AMD EPYC).", "Our DFT code, r²SCAN single point with band energies, 2 runs (16 atoms, bands at 4 k-points): 22 s (24 k-points) and 43 s (54 k-points) on 4 vCPUs (AMD EPYC).", "Our DFT code, HSE06 single point (16 atoms, 36 k-points): 3.8 min on 16 vCPUs (AMD EPYC).", "Our DFT code, r²SCAN DFPT Γ-point phonons, permittivity and Born charges with their ground state (16 atoms, 54 k-points, 250-point k-mesh for the density and further k-points of its own for the field's response): 6.5 min on 16 vCPUs (AMD EPYC).", "pydefect, finite-size charge corrections, 17 runs: 2 to 3 s each on 4 vCPUs, summing to 40 s.", "Its runs, timed or not, include those on the perfect crystal, and the semilocal search for the defect's structures."]}}